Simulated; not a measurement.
{"film": "amorphous InGaZnO₄", "defect": "an oxygen vacancy", "method": "Plane-wave PAW DFT in VASP 6.6.1, with the potentials In_d, Ga_d_GW, Zn, O and H, at 450 eV, in a periodic amorphous cell of about 72 metal atoms, made self-consistent at the one k-point (¼, ¼, ¼). Each run begins with a rough one in PBEsol, which in a charged cell gives a BRMIX warning, as it starts from neutral atoms. Every run is a single point at a structure that r²SCAN relaxed in our DFT code, in a cell that a learned potential had quenched. A defect's structure is a minimum from a search about one site. It needn't be the lowest there, nor its charge the stable one. The cell has one defect for about 100 O, and a uniform background cancels any charge. Its O are matched to the perfect film's by the least movement, which also names any vacant site, and a distance from the defect is from the nearest of that site and its H. r²SCAN and LAK are meta-GGAs, and HSE06 is a screened hybrid. A shift is a core electron's binding energy, as XPS sees it, less its element's mean in the perfect cell. An initial-state shift has no hole, and is that of the depth of r²SCAN's 1s level, for the metals too. A shift with the hole comes from the cost in total energy of taking an electron from one atom's O 1s, In 3d, Ga 2p or Zn 2p shell and out of the cell, while the valence electrons relax, without spin, and the atoms and the other core electrons are held. That cost less the 1s level's depth is set against its mean over eight O, or two atoms of that metal, drawn at random from the perfect cell, and the difference is added to the initial-state shift. A defect's cell is aligned with the perfect one on the levels of the half of the atoms that lie furthest from the defect. The atoms described are any hydroxyl's O, the nearest metal to any H on metal and, where electrons are trapped, the nearby metal or pair of metals whose spheres gain most s electrons in r²SCAN. Beside an H, those must also match the metals that hold the electrons in our DFT code. If that leaves no O or no metal, the most changed one is added, which is that within 4 Å whose 1s level the defect moves most, up or down. In, Ga and Zn count as bonded to O within 2.65, 2.35 and 2.5 Å, and to H within 2.45, 2.2 and 2.25, and H to O within 1.3.", "film's_making": "The film is modelled by 8 cubic, periodic and stoichiometric cells of 168 atoms, with no surface and no hydrogen of their own. A learned potential cooled each from a melt, at 10 K/ps from 1,900 to 700 K, at no pressure. r²SCAN relaxed the cells to zero pressure, though a cube keeps a shear stress of about 1 GPa, and aged them: it put a vacancy (neutral, and +2) or a proton at each O, or a hydride beside each metal atom, relaxed, undid that and relaxed again, and kept any form that was over 0.04 eV lower with no O–O or metal–metal bond. A wider search can still find lower ones. A sputtered or ALD film isn't made so, and its structure may differ.", "known_errors": "An initial-state shift can have the wrong sign beside a defect: in our first 450 or so defects, r²SCAN's hole added 0.4 to 1.0 eV at a hydroxyl, and took 0.3 to 1.0 eV from a metal with trapped electrons, 0.2 ± 0.1 from a hydride's metal and 0.1 ± 0.2 from an O beside a vacancy. Beside a charged defect that was alone, with no free carriers, the shifts would be roughly 0.2 eV higher for each positive charge and lower for each negative one, which can be 100% of them, and that isn't added. The few drawn atoms leave the zero of the shifts with a hole unsure by about 0.04 eV, or 8% of a shift of 0.5 eV. In five defects' cells, a cutoff of 600 eV or four k-points moved r²SCAN's shifts by at most 0.01 eV, or 2% of their mean size. Between gases, such shifts were within about 5% of those of PySCF with all electrons, though each metal had only two or three gases. No larger cell was tried, and no second code has repeated a film.", "lab_check": "Against hydroxyls' measured O 1s shifts in eight crystalline hydroxides and oxyhydroxides, r²SCAN's were 14% (0.16 eV) off on average, mostly too small, which passes our bar of 25%. LAK's and HSE06's were 12% off. In amorphous InGaZnO₄, ZnGa₂O₄ and ZnAl₂O₄, seven separations of O 1s from a metal's line, less the same in that metal's own oxide, were 92% (0.23 eV) off in r²SCAN, which misses that bar, though the sources themselves scatter by 0.1 to 0.3 eV. The shifts of metal–metal bonds in GaSe and InSe had the right sign and were 33% too small, but are too few for a test. No shift at a vacancy or a hydride was checked.", "series": "XPS shifts: oxygen vacancies in amorphous InGaZnO₄", "cell": {"name": "cell 7, site 153", "atoms_with_no_defect": "In24 Ga24 Zn24 O96", "side_Å": 12.85, "film's_density_g/cm³": 5.84}, "charge": "0", "metals_about_the_vacant_site_in_the_perfect_film": "InGaZn", "atoms_within_4_Å_of_the_defect_or_described_below,_by_their_numbers_in_this_cell,_xyz_in_Å": "the vacant site: 0.00 0.00 0.00; In 3: 0.06 -0.98 0.95; Ga 34: -0.73 1.41 0.12; Zn 62: -0.67 -1.41 -1.72; O 148: 1.19 -1.65 -1.37; O 112: -1.04 -2.50 -0.14; O 91: 0.63 2.63 -0.39; Zn 71: 2.00 1.83 0.77; O 100: 1.15 1.13 2.32; Zn 70: 2.42 -0.27 -1.73; O 81: -2.04 1.91 -1.08; O 74: -1.95 -1.24 2.00; O 160: -1.78 1.96 1.58; O 97: 1.72 -1.74 1.99; O 130: 3.26 0.80 -0.30; O 128: 1.25 0.83 -3.11; O 138: -1.68 -0.50 -2.98; Ga 30: -2.81 -2.13 0.37; Zn 65: 1.33 2.63 -2.26; O 86: -3.64 -0.70 -0.58; Zn 50: 2.34 -0.19 3.20; Ga 35: -3.29 0.74 -2.13", "atoms": [{"line": "O 1s of atom 148", "is": "the most changed O within 4 Å", "neighbours_(and_how_many_O_each_metal_has)": "Zn at 1.89 Å (4 O), Zn at 1.91 Å (3 O), In at 2.07 Å (5 O)", "from_the_defect_Å": 2.46, "in_the_perfect_film": "Zn at 1.88 Å (4 O), Zn at 1.90 Å (4 O), In at 2.00 Å (5 O)", "moved_from_there_Å": 0.55, "initial-state_shift_in_r²SCAN_eV": 0.04, "of_which_the_change_from_the_perfect_film_eV": 0.78, "shift_with_the_hole_eV": {"r²SCAN": -0.16, "LAK": -0.19, "HSE06": -0.18}}, {"line": "In 3d of atom 3", "is": "a metal with a share of the trapped electrons", "neighbours": "O at 2.10, 2.18 and 2.29 Å; nearest metal Ga at 2.64 Å", "from_the_defect_Å": 1.36, "in_the_perfect_film": "O at 2.08, 2.10, 2.12, 2.17 and 2.21 Å; nearest metal Ga at 3.03 Å", "moved_from_there_Å": 0.75, "s_electrons_gained_in_r²SCAN": 0.12, "initial-state_shift_in_r²SCAN_eV": 0.64, "of_which_the_change_from_the_perfect_film_eV": 0.57, "shift_with_the_hole_eV": {"r²SCAN": 0.17, "LAK": 0.21, "HSE06": 0.12}}, {"line": "Ga 2p of atom 34", "is": "a metal with a share of the trapped electrons", "neighbours": "O at 1.85, 1.88 and 1.90 Å; nearest metal In at 2.64 Å", "from_the_defect_Å": 1.59, "in_the_perfect_film": "O at 1.81, 1.82, 1.84 and 1.86 Å; nearest metal Zn at 2.74 Å", "moved_from_there_Å": 0.24, "s_electrons_gained_in_r²SCAN": 0.07, "initial-state_shift_in_r²SCAN_eV": 0.18, "of_which_the_change_from_the_perfect_film_eV": 0.38, "shift_with_the_hole_eV": {"r²SCAN": -0.33, "LAK": -0.37, "HSE06": -0.35}}], "other_atoms_within_4_Å": {"columns": "the atom (and its neighbours), its distance from the defect in Å, its initial-state shift in r²SCAN, and the change in that from the perfect film, in eV", "rows": ["Zn 62 (3 O, was 4 O) 2.32 1.14 1.11", "O 112 (InGaZn, was InGaZn2) 2.72 -0.09 0.08", "O 91 (GaZn3) 2.73 0.27 0.10", "Zn 71 (4 O) 2.82 0.10 0.13", "O 100 (GaZn2) 2.82 0.07 0.06", "Zn 70 (4 O) 2.99 -0.25 0.23", "O 81 (In2Ga2) 3.00 0.01 0.11", "O 74 (In2Ga2) 3.06 0.37 0.03", "O 160 (In2GaZn) 3.08 -0.01 -0.26", "O 97 (InGaZn2) 3.15 0.38 0.02", "O 130 (InGaZn2) 3.37 0.41 0.15", "O 128 (InGaZn2) 3.45 -0.04 0.18", "O 138 (InGaZn2) 3.46 0.58 0.01", "Ga 30 (5 O) 3.54 -0.06 0.03", "Zn 65 (4 O) 3.71 0.35 0.14", "O 86 (InGa2Zn) 3.75 -0.16 0.10", "Zn 50 (4 O) 3.97 -0.18 0.03", "Ga 35 (6 O) 3.99 -0.08 0.00"]}, "initial-state_shifts_in_r²SCAN_of_the_cell's_95_O": {"mean_change_from_the_perfect_film_of_the_12_within_4_Å_eV": 0.11, "greatest_eV": {"here": 0.72, "at_the_same_sites_in_the_perfect_film": 0.81}, "number_over_+0.8_eV": {"here": 0, "at_the_same_sites_in_the_perfect_film": 1}}, "mean_seconds_for_one_hole_on_16_vCPUs,_with_the_last_two_starting_from_r²SCAN's_orbitals": {"the start in PBEsol": 254, "r²SCAN": 399, "LAK": 439, "HSE06": 2559}, "run_times": ["r²SCAN ground state, with core levels and field gradients, in VASP, 2 runs (167 to 168 atoms): 541 to 628 s each on 16 vCPUs (AMD EPYC, Intel Xeon).", "single points with a core hole in r²SCAN, then LAK, then HSE06, in VASP, 3 runs (167 atoms): 3,423 to 3,894 s each on 16 vCPUs (AMD EPYC, Intel Xeon).", "LAK ground state, with core levels and field gradients, in VASP (167 atoms): 1,023 s on 16 vCPUs (AMD EPYC).", "HSE06 ground state, with core levels and field gradients, in VASP (167 atoms): 4,017 s on 16 vCPUs (AMD EPYC)."]}